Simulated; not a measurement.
{"formula": "CsTlWBr6", "space_group": "P-31c", "property": "electric field gradients and quadrupole couplings", "method": {"name": "r²SCAN+U+rVV10 (U = 3 eV on W)", "program": "dft", "known_error": "In our tests on 74 crystals, none a known magnet or with a U, 83 quadrupole couplings lay typically 10% from the measured ones, but small ones can be far off, and in four salts with nearly degenerate d orbitals Fe's Mössbauer splittings were mostly 1.6 to 3 times too large."}, "notes": ["The gradients are for atoms at rest. Vzz is the tensor's principal value of largest size. A coupling is the size of eQVzz/h, for the isotope's tabulated quadrupole moment Q (Stone, IAEA, INDC(NDS)-0833, 2021).", "Spin–orbit coupling is left out, which can move the gradients at and beside Tl and W. In our tests it moved some heavy elements' by next to nothing, and Bi's in Bi₂Se₃ by over half.", "We haven't compared a gradient at Tl and W with measurement, so the known error doesn't cover it.", "The gradients are those of the magnetic state, whose order, uneven filling of the orbitals or slight distortion can give a site a gradient or an asymmetry that the structure's symmetry forbids. Where it makes a site's atoms differ, the largest is given. An NQR line leaves out the hyperfine field of that order, which would split it.", "The remaining notes are on the crystal's structure and ground state.", "The magnetic orders were compared without spin–orbit coupling, which is strong on W, and can change which is lowest.", "r²SCAN+U+rVV10 can choose the wrong magnetic order, or give one to a crystal that really has none."], "caution": "The crystal's structure or ground state is in some doubt; see the notes after the results.", "structure": {"cell": {"a": 8.028, "c": 12.685}, "sites": [["Cs", "2b", 0, 0, 0], ["Tl", "2c", "1/3", "2/3", 0.25], ["W", "2d", "2/3", "1/3", 0.25], ["Br", "12i", 0.0689, 0.4131, 0.6329]], "relaxed_in": "r²SCAN+U+rVV10 (U = 3 eV on W)", "starting_structure": "a calculated one from the Alexandria database"}, "values": {"sites": {"Cs": {"Vzz_1e21_V_per_m2": 2.51, "asymmetry": 0.0, "isotope": "133Cs", "quadrupole_coupling_size_MHz": 0.208, "highest_NQR_line_MHz": 0.045}, "Tl": {"Vzz_1e21_V_per_m2": 7.68, "asymmetry": 0.0}, "W": {"Vzz_1e21_V_per_m2": 28.9, "asymmetry": 0.0}, "Br": {"Vzz_1e21_V_per_m2": 27.0, "asymmetry": 0.32, "Vzz_axis": "towards a neighbouring W", "isotope": "79Br", "quadrupole_coupling_size_MHz": 202, "highest_NQR_line_MHz": 103}}}, "ground_state": {"method": "r²SCAN+U+rVV10", "program": "dft", "energy_above_hull_meV_per_atom": 118, "magnetic_order": "ferromagnetic"}, "notes_on_the_results": {"notes": ["By Löwdin's projections, Br's p orbital along the axis of Vzz holds 1.63 electrons, and the two across it 1.86 each on average. These counts move charge from anions to cations, so they compare only between sites with like neighbours, and to about 0.03 electron. In our tests such counts followed large changes of a gradient, but not always those of about 10%.", "The remaining notes are on the crystal's structure and ground state.", "The spins lie 7.9 Å or more apart and hardly couple, so they would be paramagnetic at all but the lowest temperatures.", "The electrons with a U may settle in several states, and this is the lowest that a search found in this cell.", "The gap in r²SCAN+U+rVV10 may be too narrow, but a U on Mo or W can also open a gap in a crystal that is really a metal."]}, "run_times": {"this_property": ["r²SCAN+U+rVV10 single point with electric field gradients (18 atoms, 75 k-points, spin-polarised): 46 s on 16 vCPUs (Intel Xeon).", "r²SCAN+U+rVV10 single point (18 atoms, 75 k-points, spin-polarised): 44 s on 16 vCPUs (Intel Xeon).", "Together these used 24 vCPU-minutes."]}}